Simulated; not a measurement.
{"formula": "Zr4Al3C6", "space_group": "P6_3/mmc", "property": "vacancy", "of": {"defect": "Zr vacancy", "site": ["Zr", "4e", 0, 0, 0.1206], "charge": 0}, "method": {"name": "r²SCAN supercell, relaxed in a fixed cell", "program": "dft", "known_error": "In 25 pure metals the vacancy's energy was 0.3 eV from the measured one on average and up to 1.1 eV off; no alloy or metallic compound was checked, and of magnetic compounds only two oxides, whose O vacancies were 0.3 and 0.9 eV too high."}, "notes": ["It is in a supercell of 182 atoms that repeats every 8.9 Å.", "In the compound the chemical potential of Zr is at most its element's, and wherever it is lower, the vacancy costs less by as much.", "An element's sites are numbered in the order in which the structure lists them."], "structure": {"cell": {"a": 3.348, "c": 33.048}, "sites": [["Zr", "4e", 0, 0, 0.1206], ["Zr", "4f", "1/3", "2/3", 0.0401], ["Al", "2c", "1/3", "2/3", 0.25], ["Al", "4f", "1/3", "2/3", 0.6893], ["C", "2a", 0, 0, 0], ["C", "2d", "1/3", "2/3", 0.75], ["C", "4f", "1/3", "2/3", 0.1684], ["C", "4f", "1/3", "2/3", 0.5832]], "relaxed_in": "r²SCAN", "starting_structure": "a calculated one from the Materials Project"}, "values": {"formation_energy_with_its_atom_put_in_its_element_eV": 6.38, "the_same_with_no_atom_moved_eV": 8.52, "element_as": "ω-Zr (space group P6/mmm, lower in r²SCAN than its usual form)", "change_of_net_moment_muB": 0.0}, "ground_state": {"method": "r²SCAN", "program": "dft", "energy_above_hull_meV_per_atom": 0, "magnetic_order": "none"}, "notes_on_the_results": {"notes": ["Of the sites that DFT relaxed, the cheapest is Zr1. The energy with no atom moved is rough, since it adds the gain by relaxing as found on the relaxation's coarser k-points.", "Relaxing moves the nearest atoms: 6 C by 0.15 Å outwards on average. The distances that shorten by 0.4 Å or more, to under 3.6 Å, are 3 Al–C from 2.70 to 2.27 Å.", "The final run's finer k-points raised the vacancy's energy by 0.30 eV, which is included. The vacancy is set against the supercell relaxed without it, which lies 0.02 eV under the undistorted crystal. A learned potential (PET-OMat) gave DFT its first guesses, and found no other low minimum by pushing the atoms around this vacancy. Four further starting structures for DFT had two opposite C inside the vacancy as a dimer, which published calculations find lowest in rock-salt carbides of Ti, Zr, Hf and V, though not of Nb or Ta (Smirnova et al., arXiv:2310.04841). Those gave no lower form. Also relaxed: Zr2 from its first guess, 1.96 eV higher (its largest move is Al's 0.19 Å); Zr2 from a starting structure with a dimer, 4.26 eV higher (its largest move is C's 2.51 Å and its shortest new contact is C–C at 1.50 Å); Zr1 from a starting structure with a dimer, 4.41 eV higher (its largest move is C's 3.31 Å and its shortest new contact is C–C at 1.50 Å); Zr2 from a starting structure with a dimer, 4.43 eV higher; Zr1 from a starting structure with a dimer, 5.22 eV higher. That comparison is only on the relaxation's coarser k-points."]}, "run_times": {"this_property": ["Choice of a supercell: 2 s on 16 vCPUs (AMD EPYC).", "The learned potential PET-OMat, relaxations of a supercell with a vacancy (181 atoms, 2 defect positions): 3.0 min on 16 vCPUs (AMD EPYC).", "r²SCAN relaxation in a fixed cell, 7 runs (9 k-points): from 50 s (181 atoms, 5 steps) to 12 min (181 atoms, 11 steps) on 16 vCPUs, summing to 28 min.", "r²SCAN single point, 16 runs: from 30 s (181 atoms, 9 k-points) to 8.2 min (181 atoms, 98 k-points) on 16 vCPUs, summing to 59 min.", "r²SCAN single point (26 atoms, 686 k-points): 90 s on 16 vCPUs (AMD EPYC).", "r²SCAN single point (26 atoms, 63 k-points): 32 s on 4 vCPUs (Intel Xeon 6975P-C).", "Together these used 25 vCPU-hours.", "Its runs, timed or not, include those on the perfect crystal, but not any shared ones behind its element's energy."]}}